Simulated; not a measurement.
{"formula": "In4SnS8", "space_group": "R3m", "property": "elastic stiffness", "method": {"name": "r²SCAN, from the stresses under strains of about 1% with the atoms relaxed, at 0 K", "program": "dft", "known_error": "In our tests of r²SCAN on semiconductors and insulators without moments, the bulk modulus was typically 6% from the measured one (167 crystals), and the shear modulus 4%, mostly too high (57)."}, "notes": ["The constants are the independent ones, in Voigt's notation, with x along a and y in the plane of a and b.", "The first three moduli are a polycrystal's, as Hill's means of Reuss's and Voigt's bounds, and they give the sound speeds and the Debye temperature. The hydrostatic bulk modulus is a single crystal's, in the limit of zero pressure. The minimum conductivity is Cahill's estimate of what vibrations alone would carry in the same solid fully disordered, at high temperature, and isn't the crystal's.", "An elastically stable crystal can still have unstable vibrations.", "The values leave out spin–orbit coupling."], "structure": {"cell": {"a": 7.594, "c": 18.581}, "sites": [["In", "3a", 0, 0, 0], ["In", "9b", 0.1541, 0.8459, 0.4657], ["Sn", "3a", 0, 0, 0.6203], ["S", "3a", 0, 0, 0.3831], ["S", "3a", 0, 0, 0.8668], ["S", "9b", 0.1543, 0.8457, 0.7147], ["S", "9b", 0.1715, 0.8285, 0.2159]], "relaxed_in": "r²SCAN", "starting_structure": "a calculated one from the Materials Project"}, "values": {"bulk_modulus_GPa": 55.9, "shear_modulus_GPa": 22.4, "young_modulus_GPa": 59.2, "poisson_ratio": 0.32, "elastically_stable": true, "elastic_constants_GPa": {"C11": 92.7, "C12": 39.9, "C13": 33.0, "C33": 106, "C44": 19.7, "C14": 11.2}, "density_g_per_cm3": 4.48, "hydrostatic_bulk_modulus_GPa": 55.9, "bulk_modulus_bounds_GPa": [55.9, 55.9], "shear_modulus_bounds_GPa": [19.2, 25.6], "universal_anisotropy_index": 1.7, "bulk_over_shear_modulus": 2.5, "young_moduli_along_x_y_z_GPa": [59.0, 59.0, 90.1], "linear_compressibilities_along_x_y_z_per_TPa": [6.15, 6.15, 5.58], "longitudinal_sound_speed_km_per_s": 4.38, "transverse_sound_speed_km_per_s": 2.24, "mean_sound_speed_km_per_s": 2.5, "debye_temperature_K": 259, "minimum_lattice_thermal_conductivity_W_per_m_K": 0.59}, "ground_state": {"method": "r²SCAN", "program": "dft", "energy_above_hull_meV_per_atom": 19, "magnetic_order": "none"}, "notes_on_the_results": {"notes": ["The remaining notes are on the crystal's structure and ground state.", "At its size, the gap in r²SCAN is typically 20 to 40% too narrow, by our tests, and can be under half the real one."]}, "run_times": {"this_property": ["r²SCAN relaxation in a fixed cell for the elastic constants, 5 runs (13 atoms, 6×6×6 k-mesh): from 15 s (3 steps) to 48 s (5 steps) on 16 vCPUs (AMD EPYC), summing to 3.1 min."]}}